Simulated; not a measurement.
{"title": "Diffusion of Ti through hexagonal NbN, by Nb vacancies", "series": ["Guests in hexagonal NbN, on the Nb site", "Ti in conducting nitrides, on a metal's site"], "method": "Plane-wave PAW DFT in our DFT code, in a neutral periodic cell of the ideal crystal, of fixed size, at 0 K, with no zero-point energy or spin–orbit coupling. The learned potential PET-OMat-S 1.0 proposed starting structures, and gives none of the values. r²SCAN relaxed them with quicker settings: a 2×2×2 k-mesh, a smearing of 0.2 eV, coarser grids, larger cores for a host's late metals, and plane waves that fade out around 390 eV. r²SCAN's energies are single points at those structures, on a 6×6×6 mesh (interpolated from a coarser one) with that cutoff at 510 eV and a search for lower electronic and magnetic states, and are extrapolated from a smearing of 0.1 eV to none. PBEsol, RPBE and optB86b-vdW gave single points on the coarse mesh, with spin only where r²SCAN has moments and with those structures stretched to each one's own lattice, and take r²SCAN's correction for the mesh. ", "search": "The potential found 8 forms and tried 43 paths between them. r²SCAN then made 9 relaxations, screened the saddles that could matter by single points, and made 7 climbing-image elastic bands, from bent starts. No saddle's vibrations were calculated. The search allows one vacancy, within 5.2 Å of the guest, and at most one host atom on a wrong site, so it leaves out clusters of vacancies. This is diffusion through the perfect lattice, while in a real film grain boundaries are often much faster.", "definitions": "The migration barrier is the highest saddle of the lowest path found on which the guest can travel without end, over the defect's lowest form. The pair has to travel as a whole, so the vacancy must also get round the guest, or leave it and come back. A binding energy is positive where the two attract. The activation energies are the highest saddle over the lone guest on its site, with and without the cost of making the vacancy, and hold at low temperature while few guests are paired. But where a vacancy costs less than the binding energy, most guests on these sites are paired in equilibrium, so the one with equilibrium vacancies counts from the pair, and equals the migration barrier. Clusters aren't allowed for. A guest that prefers another sort of site has to pay that difference too. A removed host atom goes to a reservoir at either of two limits. Each is where the host meets that pure element (body-centred cubic Nb; N₂ gas) or, if that comes first, where the other element's vacancies cost nothing. Each method has its own limits, which are named as in r²SCAN. These are outer bounds, which ignore antisites, the host's other compounds and any that the guest would form. A relaxation volume is by how much the defect would swell the crystal at a fixed shape (which the bulk modulus also assumes), and directions are on the conventional cell's three axes.", "known_errors": "Against measurements, the main method's activation energies with equilibrium vacancies, taken at a pure element's chemical potential or midway between the two and not at these records' narrower limits, were 51% off on average (2.25 eV, and at worst 101% too high, for Mo in MoSi₂) for 10 cases in TiC, ZrC, NbC, NiAl, MoSi₂, TiSi₂, CoSi₂ and TiN, and 9 were too high. That misses our mark for the values. The other functionals erred alike. The cell's size and the search's limits explain a part. The rest, which wasn't tested, is probably that real samples are off stoichiometry, and diffuse by clusters of defects or along boundaries. So diffusion in a real film may be many decades faster. The barrier wasn't checked apart from the other terms. In tests, a final mesh 1.6 times as dense moved 9 barriers by 0.01 eV on average (0.4% of their size, and 0.03 eV at most), and 21 vacancies' formation energies by 0.03 eV on average (1.4% of their size, and 0.13 eV at most). Cells of twice the size moved 14 barriers by 0.09 eV on average (3.0% of their size, and 0.39 eV at most), and 12 vacancies' formation energies by 0.07 eV on average (2.3% of their size, and 0.29 eV at most). VASP in our DFT code's place moved 7 barriers by 0.01 eV on average (0.3% of their size, and 0.02 eV at most), and 4 vacancies' formation energies by 0.01 eV on average (0.3% of their size, and 0.02 eV at most). The search can miss a lower path or form. Of 53 routes that a test searched again, twice as hard and with other potentials, 4 ended with a saddle or a resting form over 0.1 eV lower, and 2 with one that much higher, by up to 23% of the barrier. Binding energies are less sure in proportion. The denser mesh moved 7 of them by 0.03 eV on average (9% of their size, and 0.06 eV at most), and the larger cells moved 10 by 0.04 eV (10%, and 0.14 eV at most).", "host": {"name": "hexagonal NbN", "structure": "WC type", "space_group": "P-6m2 (187)", "r²SCAN lattice constants, Å": [2.953, 2.953, 2.876], "r²SCAN bulk modulus, GPa": 332, "supercell": "128 sites, at least 11.5 Å from their images", "formation energy, eV per atom": {"r²SCAN": -1.33, "PBEsol": -1.33, "RPBE": -0.95, "optB86b-vdW": -1.34}, "r²SCAN mean Bader charges, e": {"Nb": 1.59, "N": -1.59}, "r²SCAN chemical potentials, in eV from the pure elements'": {"Nb-rich": {"Nb": 0.0, "N": -2.66}, "N-rich": {"Nb": -2.66, "N": 0.0}}}, "values": {"migration barrier, eV": {"r²SCAN": 2.94, "PBEsol": 2.99, "RPBE": 2.79, "optB86b-vdW": 2.93}, "vacancy's formation energy, eV": {"against pure Nb": {"r²SCAN": 3.69, "PBEsol": 3.69, "RPBE": 3.07, "optB86b-vdW": 3.71}, "Nb-rich": {"r²SCAN": 3.69, "PBEsol": 3.69, "RPBE": 3.07, "optB86b-vdW": 3.71}, "N-rich": {"r²SCAN": 1.03, "PBEsol": 1.03, "RPBE": 1.17, "optB86b-vdW": 1.04}}, "activation energy with equilibrium vacancies, eV": {"Nb-rich": {"r²SCAN": 6.44, "PBEsol": 6.57, "RPBE": 5.71, "optB86b-vdW": 6.53}, "N-rich": {"r²SCAN": 3.78, "PBEsol": 3.91, "RPBE": 3.8, "optB86b-vdW": 3.86}}, "binding energy of the lowest pair, eV": {"r²SCAN": 0.19, "PBEsol": 0.11, "RPBE": 0.16, "optB86b-vdW": 0.12}, "activation energy at a fixed concentration of vacancies, eV": {"r²SCAN": 2.75, "PBEsol": 2.88, "RPBE": 2.64, "optB86b-vdW": 2.81}, "r²SCAN binding energy of a pair 5.11 Å apart, partly with the quicker settings, eV": 0.07, "the path's highest hop that moves the guest": {"in which": "the guest moves 2.94 Å", "its top over the lowest pair, eV": {"r²SCAN": 2.34, "PBEsol": 2.4, "RPBE": 2.22, "optB86b-vdW": 2.36}}, "directions": "That barrier is for travel within the (0 0 1) plane or any equivalent. A vacancy that goes further than 5.2 Å from the guest wasn't tried, and might open more directions at that barrier.", "migration barrier in all three dimensions (an upper bound), eV": {"r²SCAN": 3.44, "PBEsol": 3.42, "RPBE": 3.22, "optB86b-vdW": 3.36}, "agreement": "r²SCAN, PBEsol, RPBE and optB86b-vdW put the migration barrier from 2.79 to 2.99 eV, a spread of 7% of r²SCAN's value."}, "rates": {"about": "Each is log₁₀ of a rate in s⁻¹, as ν exp(−E/kT) with that functional's energy. ν is 4.3 THz, the frequency in a sine-shaped well of the limiting hop's r²SCAN height, length and mass. That leaves out the entropy and the number of equivalent hops, which can add two or more decades, and an error of 0.1 eV is 0.75 decades at 400 °C.", "one pair's passages over the highest saddle": {"100 °C": {"r²SCAN": -27.1, "PBEsol": -27.8, "RPBE": -25.1, "optB86b-vdW": -27.0}, "400 °C": {"r²SCAN": -9.4, "PBEsol": -9.8, "RPBE": -8.3, "optB86b-vdW": -9.3}, "800 °C": {"r²SCAN": -1.2, "PBEsol": -1.4, "RPBE": -0.5, "optB86b-vdW": -1.1}}}, "the lowest form, in r²SCAN": {"form": "The guest is on a site of Nb, 0.05 Å from its centre. Empty site: Nb (2.9 Å from the guest).", "guest's nearest atoms' distances, Å": {"N": [2.18, 2.18, 2.21, 2.21, 2.24, 2.24]}, "guest's Bader charge, e": 1.67, "guest's Bader volume, Å³": 8.8, "guest's moment, μB": 0.0, "relaxation volume, Å³": -6.9, "atoms around the guest (x y z from it, Å)": "N 1.36 -0.86 1.47; N 1.36 -0.86 -1.47; N -1.48 -0.80 -1.43; N -1.48 -0.80 1.43; N 0.01 1.74 -1.42; N 0.01 1.74 1.42; Nb 1.46 -2.44 0.00; Nb -0.01 0.04 -2.85; Nb -0.01 0.04 2.85; Nb -1.48 -2.50 0.00; Nb -2.95 0.05 0.00; Nb -1.47 2.59 0.00; Nb 1.50 2.59 0.00"}, "the highest saddle, in r²SCAN": {"on a hop in which": "an atom of Nb moves 2.84 Å", "that atom's nearest atoms' distances, Å": {"N": [1.97, 1.97, 2.46, 2.46, 2.46, 2.46], "Nb": [2.49]}, "guest's nearest atoms' distances, Å": {"N": [2.2, 2.2, 2.2, 2.2, 2.22, 2.22]}, "guest's Bader charge, e": 1.62, "guest's Bader volume, Å³": 9.0, "guest's moment, μB": 0.0, "relaxation volume, Å³": -4.4, "atoms around the guest (x y z from it, Å)": "N -1.44 -0.87 -1.42; N -1.44 -0.87 1.42; N 0.03 1.68 -1.42; N 0.03 1.68 1.42; N 1.41 -0.81 1.51; N 1.41 -0.81 -1.51; Nb 0.02 -0.01 -2.87; Nb 0.02 -0.01 2.87; Nb 2.50 -1.44 0.00; Nb -2.91 -0.02 0.00; Nb -1.44 2.53 0.00; Nb -1.40 -2.58 0.00; Nb 1.54 2.51 0.00"}, "path": {"about": "Energies here are r²SCAN's with the quicker settings, over form A, which is the lowest with the final ones. These hops can be repeated without end, and each round advances the guest by 2.56 Å along [2 1 0] on average.", "forms": {"A": {"energy, eV": 0.0, "form": "The guest is on a site of Nb, 0.05 Å from its centre. Empty site: Nb (2.9 Å from the guest)."}}, "hops": [{"from": "A", "to": "A", "in which": "an atom of Nb moves 2.84 Å", "top, eV": 2.92}, {"from": "A", "to": "A", "in which": "an atom of Nb moves 2.9 Å", "top, eV": 2.79}, {"from": "A", "to": "A", "in which": "the guest moves 2.94 Å", "top, eV": 2.37}]}, "run_times": ["r²SCAN relaxation of the perfect supercell, in our DFT code (128 atoms): 78 s on 16 vCPUs (AMD EPYC).", "r²SCAN single points at the full cutoff, on the fine mesh with a search for lower electronic states, and on the coarse mesh, in our DFT code, 8 runs (127 to 128 atoms): 542 to 9,043 s each on 16 vCPUs (AMD EPYC, Intel Xeon).", "single points in PBEsol, RPBE, optB86b-vdW, in our DFT code, 4 runs (127 to 128 atoms): 111 to 5,872 s each on 8 vCPUs (AMD EPYC, AMD EPYC 9755).", "relaxations of a reference crystal or molecule in each functional, in our DFT code, 8 runs (1 to 2 atoms): 7 to 19 s each on 8 vCPUs (AMD EPYC).", "a search for forms and paths with the learned potential PET-OMat-S 1.0, which only proposes structures (127 atoms): 345 s on 8 vCPUs (Intel Xeon).", "a stretch of the search for the lowest path, which is many r²SCAN relaxations and elastic bands, in our DFT code, 6 runs (127 atoms): 199 to 4,328 s each on 16 vCPUs (AMD EPYC, Intel Xeon).", "single points in HSE06, in our DFT code (127 atoms): 827 s on one H100.", "a search for single sites' forms with the learned potential PET-OMat-S 1.0, which only proposes structures, 2 runs (127 to 128 atoms): 42 to 329 s each on 4 vCPUs (AMD EPYC, Intel Xeon).", "r²SCAN relaxations of one site, in our DFT code, 2 runs (127 to 128 atoms): 106 to 284 s each on 8 vCPUs (AMD EPYC)."]}